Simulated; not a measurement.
{"formula": "Mg2Ir3PdSi4", "space_group": "P-4m2", "property": "Mössbauer parameters", "of": {"nucleus": "193Ir"}, "method": {"name": "r²SCAN", "program": "dft", "known_error": "These runs use's own PAW data, which differ from the ground state's."}, "notes": ["Spin–orbit coupling is left out, which can move the gradients at and beside Ir. In our tests it moved some heavy elements' by next to nothing, and Bi's in Bi₂Se₃ by over half."], "values": {"sites": {"Ir1": {"isomer_shift_mm_per_s": 0.11, "quadrupole_splitting_mm_per_s": 2.25, "Vzz_1e21_V_per_m2": 14.6, "asymmetry": 0, "Vzz_axis": "along c"}, "Ir2": {"isomer_shift_mm_per_s": 1.49, "quadrupole_splitting_mm_per_s": -3.14, "Vzz_1e21_V_per_m2": -20.2, "asymmetry": 0.18, "Vzz_axis": "along c (towards a neighbouring Si)"}}, "mean_isomer_shift_mm_per_s": 1.03}, "structure": {"cell": {"a": 3.902, "c": 10.341}, "sites": [["Mg", "2g", 0, 0.5, 0.2509], ["Pd", "1a", 0, 0, 0], ["Ir", "1b", 0.5, 0.5, 0], ["Ir", "2g", 0, 0.5, 0.6369], ["Si", "1c", 0.5, 0.5, 0.5], ["Si", "1d", 0, 0, 0.5], ["Si", "2g", 0, 0.5, 0.8642]], "relaxed_in": "r²SCAN", "starting_structure": "a guess, made by putting other elements into a known structure and scaling its cell"}, "ground_state": {"method": "r²SCAN", "program": "dft", "energy_above_hull_meV_per_atom": 67, "magnetic_order": "none"}, "notes_on_the_results": {"notes": ["The parameters are for atoms at rest. Velocities are for the γ ray of 73 keV. The splitting has the sign of eQVzz, for the ground level's tabulated quadrupole moment Q of +751 mb (Stone, IAEA, INDC(NDS)-0833, 2021). A site's number counts its element's sites in the structure's order.", "By Löwdin's projections in the DFT code, Ir1's d orbitals hold 8.23 electrons, and dxy + dx²−y² − (dxz + dyz)/2 − dz² is −0.11, with z along the axis of Vzz; Ir2's d orbitals hold 8.27 electrons, and dxy + dx²−y² − (dxz + dyz)/2 − dz² is +0.09, with z along the axis of Vzz. These counts move charge from anions to cations, so they compare only between sites with like neighbours, and to about 0.03 electron. A positive imbalance makes Vzz more positive, but uneven p orbitals, which aren't counted, often outweigh it.", "The isomer shift is against Ir metal, from the density at the nucleus by a straight line that is fitted to the measured shifts of 7 sites. So few sites make the known error itself unsure, and five of them are complex ions, which we calculated in salts of our own choice."]}, "run_times": {"this_property": ["r²SCAN single point with electric field gradients (10 atoms, 2,560 k-points): 2.3 min on 4 vCPUs (Intel Xeon).", "r²SCAN single point with electric field gradients on a coarser k-mesh as a check (10 atoms, 1,152 k-points): 91 s on 4 vCPUs (Intel Xeon).", "r²SCAN single point (10 atoms, 588 k-points): 26 s on 4 vCPUs (AMD EPYC).", "Together these used 17 vCPU-minutes."]}}